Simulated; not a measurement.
{"formula": "TaCrGe", "space_group": "P-62m", "property": "magnetic moments under pressure", "method": {"name": "r²SCAN, from cells of slightly less and more volume with the shape and atoms relaxed, at 0 K", "program": "dft", "known_error": "In our tests of r²SCAN on three strongly magnetic metals, the net moment's fall with pressure was within 12% of the measured one in two of them, but three times too small in YFe₂, and in 29 crystals whose d ln m/d ln V was 1 or more, another meta-GGA found no magnetic order in half, and typically differed by a factor of two in the rest."}, "notes": ["The values leave out spin–orbit coupling.", "The remaining notes are on the crystal's structure and ground state.", "r²SCAN puts the magnetic metals Cr, Fe and Co too low in energy beside many of their compounds, so one that has been made can seem unstable, most of all where that element is among its competing phases.", "r²SCAN can give a metal moments that are too large, or that the real one lacks, and can choose the wrong order."], "caution": "Some of these results are doubtful; see the notes after them.", "values": {"log_moment_slope_with_log_volume": null, "hydrostatic_bulk_modulus_GPa": null}, "structure": {"cell": {"a": 6.549, "c": 3.689}, "sites": [["Ta", "3f", 0.4158, 0, 0], ["Cr", "3g", 0.7524, 0, 0.5], ["Ge", "1a", 0, 0, 0], ["Ge", "2d", "1/3", "2/3", 0.5]], "relaxed_in": "r²SCAN", "starting_structure": "a calculated one from the Open Quantum Materials Database"}, "ground_state": {"method": "r²SCAN", "program": "dft", "energy_above_hull_meV_per_atom": 12, "magnetic_order": "ferromagnetic"}, "notes_on_the_results": {"notes": ["Under pressure the cell's shape doesn't follow smoothly, so the numbers that follow may be far off, and don't count as results. With 2% less and more volume (steps of 0.02 in ln V), and the shape and atoms relaxed, in the same magnetic order, the pressure changes by +3.29 and −2.70 GPa, which is a bulk modulus of 150 GPa. Each 1% of volume changes a by 0.41% and c by 0.18%. The integral of the spin density's size, which is 1.11 μB per atom, changes by −4.58% when squeezed and by +5.12% when stretched, so d ln m/d ln V is 2.43. The net moment changes by −0.084 and +0.102 μB per formula unit."]}, "run_times": {"this_property": ["r²SCAN relaxation in a fixed cell, 7 runs (9 atoms, 896 k-points, spin-polarised): from 21 s to 35 s (both of those: 4 steps) on 16 vCPUs (AMD EPYC), summing to 3.6 min."]}}